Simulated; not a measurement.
{"series": "Selective deposition: a molecule's loss from a layer of SiPh(OMe)₃ [trimethoxy(phenyl)silane] on each surface, by H₂O [water]", "what_changes": "the surface", "about": "These values are gathered from the members' own records, and the series may have further members that aren't given here. A pair of members is compared in the methods that have both. The methods disagree on it if two put it in opposite orders, each by more than any stated margin, and it's otherwise too close to tell if one is within that margin. Signs are counted likewise. A percentage is null where the mean size is within the margin. Agreement between methods doesn't show that they're right.", "quantities": [{"quantity": "the energy of the fastest reaction's top, from the reactants, in eV", "methods_and_checks": ["Each member is the first loss from one small, full layer, of a molecule from its better-held half (or of the nearest pairs, for a disulfide). A molecule's going back as it came is left out of the losses by heat. Which sorts were searched depends on what lies near those molecules, such as a proton of the face's, so a difference between members may be their packings' doing. A lower path, or another reaction altogether, may exist. Plane-wave PAW DFT on slabs in the DFT code. Learned potentials proposed the structures, r²SCAN+rVV10 converged them, and any other method is a single point on those. Energies have no zero-point terms. The fastest of the searched reactions is taken for each member, by transition-state theory at 250 °C and 10 Pa, so its sort can change along the series. No rate can exceed the gas's collisions with a site. A star marks what is bound to the surface, and an amorphous face is one small patch, whose sites may not be typical. A product can fall back until its by-product leaves, or until a further step uses it up, which is assumed to take a second. An H atom that splits off an arriving molecule on a metal is assumed not to return. This method's transition states missed our check against measurements: r²SCAN+rVV10 put 18 of 19, mostly of small molecules on silicon and metals, lower against the gas than experiments do, and was off by 0.38 eV on average (76% of their mean size, or 3.7 decades in a rate at 250 °C), and rev-vdW-DF2 by 0.30 eV (59%). A second check judged r²SCAN+rVV10's mean errors by pass marks that we fixed beforehand. Its measurements are mostly of small molecules, and its desorptions mostly of weakly bound ones, near 200 K. The 55 free-energy barriers to desorption from metals were 22% off, mostly too high, which passes, but is no better than guessing one value for all (rev-vdW-DF2 was 30% off, mostly too low, and misses). Without Au and Ag r²SCAN+rVV10's error is 32%, which would miss. The 31 on bare oxides and graphite were 18% off, which passes (rev-vdW-DF2 was 29% off, and misses). The 20 prefactors of desorption were 1.5 decades off, mostly too high, which only just passes, but is no better than guessing one value for all. The 16 free-energy barriers to a first reaction on metals were 26% off, mostly too low, which misses (rev-vdW-DF2 was 26% off, mostly too low, and misses). The 14 free-energy barriers to a layer's decomposition on metals were 51% off, mostly too high, which misses, and is no better than guessing one value for all (rev-vdW-DF2 was 50% off, and misses). The worst was four times too high, in a perfect layer that left its fragments no free site, and 3 more layers gave no value. The 10 chances that a precursor reacts at a collision were 4.2 decades off, too high in 8, which misses, and is no better than guessing one value for all (rev-vdW-DF2 was 4.0 decades off, too high in 8, and misses). About half of those references are our estimates from the dose that saturates a face, whereas the calculation is for its best site. The 12 chances that H₂ or CH₄ reacts at a collision with a metal were 1.6 decades off, too high in 12, which passes (rev-vdW-DF2 was 1.0 decades off, too high in 10, and passes). The 43 full layers' densities were 27% off, which misses. On metals the outcome was right for 42 of 43 molecules that react on heating, and 18 of 27 that leave whole, which misses. Another 5 of its slowest cases hadn't ended. No rate was checked for a precursor of Mo, Ru or Hf, on a native oxide, or for any precursor on a layer. These are calculated steps on ideal slabs, and no forecast of whether or where a film grows, even where the methods agree. A rule that we built on such steps called 22 of 50 published cases of selective deposition rightly (44%), where always saying “no selectivity” gets 25."], "members": [{"member": "amorphous HfO₂ with 6.7 OH per nm²", "note": "C₈H₁₁O₃Si* + H₂O → C₈H₁₂O₃Si + OH*. A stretch of its way has no located saddle, and a higher one may lie there. Its top has no imaginary vibration among the atoms that were moved, so it's very flat, or needs more of the face to move. Where a top has no imaginary vibration, its softest one is taken as the reaction's. In r²SCAN+rVV10 its products lie 0.80 eV above that top, which can matter more to its rate. The layer is crowded, in that its weakest molecule gains 0.6 eV less than a lone one in r²SCAN+rVV10. Any one molecule's loss can relieve that, so a fast loss may only thin the layer. ", "r²SCAN+rVV10": 0.28, "rev-vdW-DF2": 0.44, "optB88-vdW": 0.4, "HSE06-D3(BJ)": 0.5, "ωB97M-V": 0.42}, {"member": "amorphous SiO₂ with 4.1 OH per nm²", "note": "C₈H₁₁O₂Si* + H₂O → C₈H₁₂O₃Si + H*. A stretch of its way has no located saddle, and a higher one may lie there. The layer is crowded, in that its weakest molecule gains 0.4 eV less than a lone one in r²SCAN+rVV10. Any one molecule's loss can relieve that, so a fast loss may only thin the layer.", "r²SCAN+rVV10": 0.91, "rev-vdW-DF2": 0.92, "optB88-vdW": 0.93, "HSE06-D3(BJ)": 1.05, "ωB97M-V": 1.05}, {"member": "bare W(110)", "note": "C₉H₁₃O₃Si* + H₂O → SiPh(OMe)₃ + OH*. A stretch of its way has no located saddle, and a higher one may lie there. In r²SCAN+rVV10 its products lie 2.18 eV above that top, which can matter more to its rate. Its cell is the wider one. The face has rearranged under the bound molecule, in that 1 of its W–O bonds parted. The binding includes that, and no barrier to it was searched for. The layer is crowded, in that its weakest molecule gains 0.8 eV less than a lone one in r²SCAN+rVV10. Any one molecule's loss can relieve that, so a fast loss may only thin the layer. Of the layer's molecules, 1 broke further as it was packed. Only the others were tried, and the best held of those where the better-held half has none.", "r²SCAN+rVV10": -0.04, "rev-vdW-DF2": 0.05, "optB88-vdW": 0.06}], "agreement": {"margin": 0.03, "all methods": {"on_each_member's_sign": {"agree": 2, "disagree": 1}, "on_each_pair's_order": {"agree": 3, "disagree": 0}}, "rev-vdW-DF2 against r²SCAN+rVV10": {"on_each_member's_sign": {"agree": 2, "disagree": 1}, "on_each_pair's_order": {"agree": 3, "disagree": 0}, "mean_difference": 0.0867, "mean_absolute_difference_as_percent_of_the_mean_size": 21.1, "mean_absolute_difference_in_changes_between_members_as_percent_of_their_mean_size": 15.8}, "optB88-vdW against r²SCAN+rVV10": {"on_each_member's_sign": {"agree": 2, "disagree": 1}, "on_each_pair's_order": {"agree": 3, "disagree": 0}, "mean_difference": 0.08, "mean_absolute_difference_as_percent_of_the_mean_size": 19.5, "mean_absolute_difference_in_changes_between_members_as_percent_of_their_mean_size": 10.5}, "HSE06-D3(BJ) against r²SCAN+rVV10": {"on_each_member's_sign": {"agree": 2, "disagree": 0}, "on_each_pair's_order": {"agree": 1, "disagree": 0}, "mean_difference": 0.18, "mean_absolute_difference_as_percent_of_the_mean_size": 30.3, "mean_absolute_difference_in_changes_between_members_as_percent_of_their_mean_size": 12.7}, "ωB97M-V against r²SCAN+rVV10": {"on_each_member's_sign": {"agree": 2, "disagree": 0}, "on_each_pair's_order": {"agree": 1, "disagree": 0}, "mean_difference": 0.14, "mean_absolute_difference_as_percent_of_the_mean_size": 23.5, "mean_absolute_difference_in_changes_between_members_as_percent_of_their_mean_size": 0.0}}}, {"quantity": "the fastest reaction's barrier from the bound molecule, in eV", "methods_and_checks": ["Each member is the first loss from one small, full layer, of a molecule from its better-held half (or of the nearest pairs, for a disulfide). A molecule's going back as it came is left out of the losses by heat. Which sorts were searched depends on what lies near those molecules, such as a proton of the face's, so a difference between members may be their packings' doing. A lower path, or another reaction altogether, may exist. Plane-wave PAW DFT on slabs in the DFT code. Learned potentials proposed the structures, r²SCAN+rVV10 converged them, and any other method is a single point on those. Energies have no zero-point terms. The fastest of the searched reactions is taken for each member, by transition-state theory at 250 °C and 10 Pa, so its sort can change along the series. No rate can exceed the gas's collisions with a site. A star marks what is bound to the surface, and an amorphous face is one small patch, whose sites may not be typical. A product can fall back until its by-product leaves, or until a further step uses it up, which is assumed to take a second. An H atom that splits off an arriving molecule on a metal is assumed not to return. This method's transition states missed our check against measurements: r²SCAN+rVV10 put 18 of 19, mostly of small molecules on silicon and metals, lower against the gas than experiments do, and was off by 0.38 eV on average (76% of their mean size, or 3.7 decades in a rate at 250 °C), and rev-vdW-DF2 by 0.30 eV (59%). A second check judged r²SCAN+rVV10's mean errors by pass marks that we fixed beforehand. Its measurements are mostly of small molecules, and its desorptions mostly of weakly bound ones, near 200 K. The 55 free-energy barriers to desorption from metals were 22% off, mostly too high, which passes, but is no better than guessing one value for all (rev-vdW-DF2 was 30% off, mostly too low, and misses). Without Au and Ag r²SCAN+rVV10's error is 32%, which would miss. The 31 on bare oxides and graphite were 18% off, which passes (rev-vdW-DF2 was 29% off, and misses). The 20 prefactors of desorption were 1.5 decades off, mostly too high, which only just passes, but is no better than guessing one value for all. The 16 free-energy barriers to a first reaction on metals were 26% off, mostly too low, which misses (rev-vdW-DF2 was 26% off, mostly too low, and misses). The 14 free-energy barriers to a layer's decomposition on metals were 51% off, mostly too high, which misses, and is no better than guessing one value for all (rev-vdW-DF2 was 50% off, and misses). The worst was four times too high, in a perfect layer that left its fragments no free site, and 3 more layers gave no value. The 10 chances that a precursor reacts at a collision were 4.2 decades off, too high in 8, which misses, and is no better than guessing one value for all (rev-vdW-DF2 was 4.0 decades off, too high in 8, and misses). About half of those references are our estimates from the dose that saturates a face, whereas the calculation is for its best site. The 12 chances that H₂ or CH₄ reacts at a collision with a metal were 1.6 decades off, too high in 12, which passes (rev-vdW-DF2 was 1.0 decades off, too high in 10, and passes). The 43 full layers' densities were 27% off, which misses. On metals the outcome was right for 42 of 43 molecules that react on heating, and 18 of 27 that leave whole, which misses. Another 5 of its slowest cases hadn't ended. No rate was checked for a precursor of Mo, Ru or Hf, on a native oxide, or for any precursor on a layer. These are calculated steps on ideal slabs, and no forecast of whether or where a film grows, even where the methods agree. A rule that we built on such steps called 22 of 50 published cases of selective deposition rightly (44%), where always saying “no selectivity” gets 25."], "members": [{"member": "amorphous HfO₂ with 6.7 OH per nm²", "note": "C₈H₁₁O₃Si* + H₂O → C₈H₁₂O₃Si + OH*. A stretch of its way has no located saddle, and a higher one may lie there. Its top has no imaginary vibration among the atoms that were moved, so it's very flat, or needs more of the face to move. Where a top has no imaginary vibration, its softest one is taken as the reaction's. In r²SCAN+rVV10 its products lie 0.80 eV above that top, which can matter more to its rate. The layer is crowded, in that its weakest molecule gains 0.6 eV less than a lone one in r²SCAN+rVV10. Any one molecule's loss can relieve that, so a fast loss may only thin the layer. ", "r²SCAN+rVV10": 1.09, "rev-vdW-DF2": 1.03, "optB88-vdW": 1.05, "HSE06-D3(BJ)": 1.12, "ωB97M-V": 1.24}, {"member": "amorphous SiO₂ with 4.1 OH per nm²", "note": "C₈H₁₁O₂Si* + H₂O → C₈H₁₂O₃Si + H*. A stretch of its way has no located saddle, and a higher one may lie there. The layer is crowded, in that its weakest molecule gains 0.4 eV less than a lone one in r²SCAN+rVV10. Any one molecule's loss can relieve that, so a fast loss may only thin the layer.", "r²SCAN+rVV10": 1.67, "rev-vdW-DF2": 1.6, "optB88-vdW": 1.68, "HSE06-D3(BJ)": 1.69, "ωB97M-V": 1.74}, {"member": "bare W(110)", "note": "C₉H₁₃O₃Si* + H₂O → SiPh(OMe)₃ + OH*. A stretch of its way has no located saddle, and a higher one may lie there. In r²SCAN+rVV10 its products lie 2.18 eV above that top, which can matter more to its rate. Its cell is the wider one. The face has rearranged under the bound molecule, in that 1 of its W–O bonds parted. The binding includes that, and no barrier to it was searched for. The layer is crowded, in that its weakest molecule gains 0.8 eV less than a lone one in r²SCAN+rVV10. Any one molecule's loss can relieve that, so a fast loss may only thin the layer. Of the layer's molecules, 1 broke further as it was packed. Only the others were tried, and the best held of those where the better-held half has none.", "r²SCAN+rVV10": 0.87, "rev-vdW-DF2": 0.84, "optB88-vdW": 0.91}], "agreement": {"margin": 0.03, "all methods": {"on_each_member's_sign": {"agree": 3, "disagree": 0}, "on_each_pair's_order": {"agree": 3, "disagree": 0}}, "rev-vdW-DF2 against r²SCAN+rVV10": {"on_each_member's_sign": {"agree": 3, "disagree": 0}, "on_each_pair's_order": {"agree": 3, "disagree": 0}, "mean_difference": -0.0533, "mean_absolute_difference_as_percent_of_the_mean_size": 4.4, "mean_absolute_difference_in_changes_between_members_as_percent_of_their_mean_size": 5.0}, "optB88-vdW against r²SCAN+rVV10": {"on_each_member's_sign": {"agree": 3, "disagree": 0}, "on_each_pair's_order": {"agree": 3, "disagree": 0}, "mean_difference": 0.00333, "mean_absolute_difference_as_percent_of_the_mean_size": 2.5, "mean_absolute_difference_in_changes_between_members_as_percent_of_their_mean_size": 10.0}, "HSE06-D3(BJ) against r²SCAN+rVV10": {"on_each_member's_sign": {"agree": 2, "disagree": 0}, "on_each_pair's_order": {"agree": 1, "disagree": 0}, "mean_difference": 0.025, "mean_absolute_difference_as_percent_of_the_mean_size": 1.8, "mean_absolute_difference_in_changes_between_members_as_percent_of_their_mean_size": 1.7}, "ωB97M-V against r²SCAN+rVV10": {"on_each_member's_sign": {"agree": 2, "disagree": 0}, "on_each_pair's_order": {"agree": 1, "disagree": 0}, "mean_difference": 0.11, "mean_absolute_difference_as_percent_of_the_mean_size": 8.0, "mean_absolute_difference_in_changes_between_members_as_percent_of_their_mean_size": 13.8}}}, {"quantity": "the fastest reaction's effective free-energy barrier G at 250 °C and 10 Pa, in eV, such that its rate for a site is (kT/h) exp(−G/kT)", "methods_and_checks": ["Each member is the first loss from one small, full layer, of a molecule from its better-held half (or of the nearest pairs, for a disulfide). A molecule's going back as it came is left out of the losses by heat. Which sorts were searched depends on what lies near those molecules, such as a proton of the face's, so a difference between members may be their packings' doing. A lower path, or another reaction altogether, may exist. Plane-wave PAW DFT on slabs in the DFT code. Learned potentials proposed the structures, r²SCAN+rVV10 converged them, and any other method is a single point on those. Energies have no zero-point terms. The fastest of the searched reactions is taken for each member, by transition-state theory at 250 °C and 10 Pa, so its sort can change along the series. No rate can exceed the gas's collisions with a site. A star marks what is bound to the surface, and an amorphous face is one small patch, whose sites may not be typical. A product can fall back until its by-product leaves, or until a further step uses it up, which is assumed to take a second. An H atom that splits off an arriving molecule on a metal is assumed not to return. This method's transition states missed our check against measurements: r²SCAN+rVV10 put 18 of 19, mostly of small molecules on silicon and metals, lower against the gas than experiments do, and was off by 0.38 eV on average (76% of their mean size, or 3.7 decades in a rate at 250 °C), and rev-vdW-DF2 by 0.30 eV (59%). A second check judged r²SCAN+rVV10's mean errors by pass marks that we fixed beforehand. Its measurements are mostly of small molecules, and its desorptions mostly of weakly bound ones, near 200 K. The 55 free-energy barriers to desorption from metals were 22% off, mostly too high, which passes, but is no better than guessing one value for all (rev-vdW-DF2 was 30% off, mostly too low, and misses). Without Au and Ag r²SCAN+rVV10's error is 32%, which would miss. The 31 on bare oxides and graphite were 18% off, which passes (rev-vdW-DF2 was 29% off, and misses). The 20 prefactors of desorption were 1.5 decades off, mostly too high, which only just passes, but is no better than guessing one value for all. The 16 free-energy barriers to a first reaction on metals were 26% off, mostly too low, which misses (rev-vdW-DF2 was 26% off, mostly too low, and misses). The 14 free-energy barriers to a layer's decomposition on metals were 51% off, mostly too high, which misses, and is no better than guessing one value for all (rev-vdW-DF2 was 50% off, and misses). The worst was four times too high, in a perfect layer that left its fragments no free site, and 3 more layers gave no value. The 10 chances that a precursor reacts at a collision were 4.2 decades off, too high in 8, which misses, and is no better than guessing one value for all (rev-vdW-DF2 was 4.0 decades off, too high in 8, and misses). About half of those references are our estimates from the dose that saturates a face, whereas the calculation is for its best site. The 12 chances that H₂ or CH₄ reacts at a collision with a metal were 1.6 decades off, too high in 12, which passes (rev-vdW-DF2 was 1.0 decades off, too high in 10, and passes). The 43 full layers' densities were 27% off, which misses. On metals the outcome was right for 42 of 43 molecules that react on heating, and 18 of 27 that leave whole, which misses. Another 5 of its slowest cases hadn't ended. No rate was checked for a precursor of Mo, Ru or Hf, on a native oxide, or for any precursor on a layer. These are calculated steps on ideal slabs, and no forecast of whether or where a film grows, even where the methods agree. A rule that we built on such steps called 22 of 50 published cases of selective deposition rightly (44%), where always saying “no selectivity” gets 25."], "members": [{"member": "amorphous HfO₂ with 6.7 OH per nm²", "note": "C₈H₁₁O₃Si* + H₂O → C₈H₁₂O₃Si + OH*. A stretch of its way has no located saddle, and a higher one may lie there. Its top has no imaginary vibration among the atoms that were moved, so it's very flat, or needs more of the face to move. Where a top has no imaginary vibration, its softest one is taken as the reaction's. In r²SCAN+rVV10 its products lie 0.80 eV above that top, which can matter more to its rate. In r²SCAN+rVV10 that rate is 10^-2.9 s⁻¹. The layer is crowded, in that its weakest molecule gains 0.6 eV less than a lone one in r²SCAN+rVV10. Any one molecule's loss can relieve that, so a fast loss may only thin the layer. ", "r²SCAN+rVV10": 1.66, "rev-vdW-DF2": 1.81, "optB88-vdW": 1.78, "HSE06-D3(BJ)": 1.87, "ωB97M-V": 1.8}, {"member": "amorphous SiO₂ with 4.1 OH per nm²", "note": "C₈H₁₁O₂Si* + H₂O → C₈H₁₂O₃Si + H*. A stretch of its way has no located saddle, and a higher one may lie there. In r²SCAN+rVV10 that rate is 10^-8.7 s⁻¹. The layer is crowded, in that its weakest molecule gains 0.4 eV less than a lone one in r²SCAN+rVV10. Any one molecule's loss can relieve that, so a fast loss may only thin the layer.", "r²SCAN+rVV10": 2.25, "rev-vdW-DF2": 2.26, "optB88-vdW": 2.27, "HSE06-D3(BJ)": 2.4, "ωB97M-V": 2.39}, {"member": "bare W(110)", "note": "C₉H₁₃O₃Si* + H₂O → SiPh(OMe)₃ + OH*. A stretch of its way has no located saddle, and a higher one may lie there. In r²SCAN+rVV10 its products lie 2.18 eV above that top, which can matter more to its rate. In r²SCAN+rVV10 that rate is 10^-13.5 s⁻¹. Its cell is the wider one. The face has rearranged under the bound molecule, in that 1 of its W–O bonds parted. The binding includes that, and no barrier to it was searched for. The layer is crowded, in that its weakest molecule gains 0.8 eV less than a lone one in r²SCAN+rVV10. Any one molecule's loss can relieve that, so a fast loss may only thin the layer. Of the layer's molecules, 1 broke further as it was packed. Only the others were tried, and the best held of those where the better-held half has none.", "r²SCAN+rVV10": 2.75, "rev-vdW-DF2": 2.17, "optB88-vdW": 2.04}], "agreement": {"margin": 0.05, "all methods": {"on_each_member's_sign": {"agree": 3, "disagree": 0}, "on_each_pair's_order": {"agree": 2, "disagree": 1}}, "rev-vdW-DF2 against r²SCAN+rVV10": {"on_each_member's_sign": {"agree": 3, "disagree": 0}, "on_each_pair's_order": {"agree": 2, "disagree": 1}, "mean_difference": -0.14, "mean_absolute_difference_as_percent_of_the_mean_size": 11.1, "mean_absolute_difference_in_changes_between_members_as_percent_of_their_mean_size": 67.0}, "optB88-vdW against r²SCAN+rVV10": {"on_each_member's_sign": {"agree": 3, "disagree": 0}, "on_each_pair's_order": {"agree": 2, "disagree": 1}, "mean_difference": -0.19, "mean_absolute_difference_as_percent_of_the_mean_size": 12.8, "mean_absolute_difference_in_changes_between_members_as_percent_of_their_mean_size": 76.1}, "HSE06-D3(BJ) against r²SCAN+rVV10": {"on_each_member's_sign": {"agree": 2, "disagree": 0}, "on_each_pair's_order": {"agree": 1, "disagree": 0}, "mean_difference": 0.18, "mean_absolute_difference_as_percent_of_the_mean_size": 9.2, "mean_absolute_difference_in_changes_between_members_as_percent_of_their_mean_size": 10.2}, "ωB97M-V against r²SCAN+rVV10": {"on_each_member's_sign": {"agree": 2, "disagree": 0}, "on_each_pair's_order": {"agree": 1, "disagree": 0}, "mean_difference": 0.14, "mean_absolute_difference_as_percent_of_the_mean_size": 7.2, "mean_absolute_difference_in_changes_between_members_as_percent_of_their_mean_size": 0.0}}}]}